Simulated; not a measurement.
{"formula": "Ba6RhAu2", "space_group": "P2_1/c", "property": "electric field gradients and quadrupole couplings", "method": {"name": "r²SCAN", "program": "dft", "known_error": "These runs use's own PAW data, which differ from the ground state's."}, "notes": ["The gradients are for atoms at rest. Vzz is the tensor's principal value of largest size. A coupling is the size of eQVzz/h, for the isotope's tabulated quadrupole moment Q (Stone, IAEA, INDC(NDS)-0833, 2021). A site's number counts its element's sites in the structure's order.", "Spin–orbit coupling is left out, which can move the gradients at and beside Au. In our tests it moved some heavy elements' by next to nothing, and Bi's in Bi₂Se₃ by over half."], "caution": "Some of these results are doubtful; see the notes after them.", "values": {"sites": {"Ba1": {"Vzz_1e21_V_per_m2": -6.17, "asymmetry": 0.51, "isotope": "137Ba", "quadrupole_coupling_size_MHz": 35.2, "highest_NQR_line_MHz": 18.3}, "Ba2": {"Vzz_1e21_V_per_m2": 5.09, "asymmetry": 0.58, "isotope": "137Ba", "quadrupole_coupling_size_MHz": 29.0, "highest_NQR_line_MHz": 15.3}, "Ba3": {"Vzz_1e21_V_per_m2": 3.27, "asymmetry": 0.15, "isotope": "137Ba", "quadrupole_coupling_size_MHz": 18.7, "highest_NQR_line_MHz": 9.36}, "Rh": {"Vzz_1e21_V_per_m2": -2.25, "asymmetry": 0.66}, "Au": {"Vzz_1e21_V_per_m2": -8.14, "asymmetry": 0.35, "Vzz_axis": "at 65° to its shortest bond (to Ba)", "isotope": "197Au", "quadrupole_coupling_size_MHz": 108, "highest_NQR_line_MHz": 54.9}}}, "structure": {"cell": {"a": 7.92, "b": 8.425, "c": 13.425, "beta": 119.09}, "sites": [["Ba", "4e", 0.068, 0.0659, 0.2332], ["Ba", "4e", 0.2542, 0.6963, 0.0862], ["Ba", "4e", 0.3666, 0.1799, 0.0589], ["Rh", "2a", 0, 0, 0], ["Au", "4e", 0.33, 0.1048, 0.7811]], "relaxed_in": "r²SCAN", "starting_structure": "a calculated one from the Open Quantum Materials Database"}, "ground_state": {"method": "r²SCAN", "program": "dft", "energy_above_hull_meV_per_atom": 0, "magnetic_order": "none"}, "notes_on_the_results": {"notes": ["By Löwdin's projections in the DFT code, Au's d orbitals hold 9.72 electrons, and dxy + dx²−y² − (dxz + dyz)/2 − dz² is −0.01, with z along the axis of Vzz. These counts move charge from anions to cations, so they compare only between sites with like neighbours, and to about 0.03 electron. A positive imbalance makes Vzz more positive, but uneven p orbitals, which aren't counted, often outweigh it.", "The gradient at Au is less sure than the known error says. Those of linear gold(I) were 11 to 38% too small, and those of square-planar gold(III) up to 1.9 mm/s off, most of all where the measured one is near zero.", "At Ba1, Ba2, Ba3 and Rh, a coarser mesh of k-points may change the gradient by up to a quarter, or by 0.04 × 10²¹ V/m² where it is small."]}, "run_times": {"this_property": ["r²SCAN single point with electric field gradients (18 atoms, 240 k-points): 58 s on 16 vCPUs (Intel Xeon).", "r²SCAN single point with electric field gradients on a coarser k-mesh as a check (18 atoms, 120 k-points): 72 s on 4 vCPUs (Intel Xeon).", "r²SCAN single point (18 atoms, 120 k-points): 44 s on 16 vCPUs (AMD EPYC).", "Together these used 32 vCPU-minutes."]}}